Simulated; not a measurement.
{"formula": "ScPdAu4", "space_group": "C2/m", "property": "Mössbauer parameters", "of": {"nucleus": "197Au"}, "method": {"name": "r²SCAN", "program": "dft", "known_error": "Those of linear gold(I) were 11 to 38% too small, and those of square-planar gold(III) up to 1.9 mm/s off, most of all where the measured one is near zero."}, "notes": ["Spin–orbit coupling is left out, which can move the gradients at and beside Au. In our tests it moved some heavy elements' by next to nothing, and Bi's in Bi₂Se₃ by over half.", "The line was fitted to shifts from −1.47 to +2.45 mm/s, so one outside that range may be further off."], "structure": {"cell": {"a": 5.08, "b": 8.713, "c": 5.057, "beta": 112.38}, "sites": [["Sc", "2a", 0, 0, 0], ["Pd", "2d", 0, 0.5, 0.5], ["Au", "4g", 0, 0.3351, 0], ["Au", "4h", 0, 0.1652, 0.5]], "relaxed_in": "r²SCAN", "starting_structure": "a calculated one from the Alexandria database"}, "values": {"sites": {"Au1": {"isomer_shift_mm_per_s": null, "quadrupole_splitting_mm_per_s": -1.16, "Vzz_1e21_V_per_m2": -10.8, "asymmetry": 0.3, "Vzz_axis": "at 31° to its shortest bond (to Au)"}, "Au2": {"isomer_shift_mm_per_s": null, "quadrupole_splitting_mm_per_s": 1.01, "Vzz_1e21_V_per_m2": 9.39, "asymmetry": 0.33, "Vzz_axis": "at 63° to its shortest bond (to Au)"}}}, "ground_state": {"method": "r²SCAN", "program": "dft", "energy_above_hull_meV_per_atom": 44, "magnetic_order": "none"}, "notes_on_the_results": {"notes": ["The parameters are for atoms at rest. Velocities are for the γ ray of 77.3 keV. The splitting has the sign of eQVzz, for the ground level's tabulated quadrupole moment Q of +547 mb (Stone, IAEA, INDC(NDS)-0833, 2021). A site's number counts its element's sites in the structure's order.", "At Au1 the isomer shift comes out as +2.47 mm/s.", "At Au2 the isomer shift comes out as +0.79 mm/s.", "By Löwdin's projections in the DFT code, Au1's d orbitals hold 9.69 electrons, and dxy + dx²−y² − (dxz + dyz)/2 − dz² is −0.02, with z along the axis of Vzz; Au2's d orbitals hold 9.70 electrons, and dxy + dx²−y² − (dxz + dyz)/2 − dz² is +0.03, with z along the axis of Vzz. These counts move charge from anions to cations, so they compare only between sites with like neighbours, and to about 0.03 electron. A positive imbalance makes Vzz more positive, but uneven p orbitals, which aren't counted, often outweigh it.", "The isomer shift is against a source in Pt, from the density at the nucleus by a straight line that is fitted to the measured shifts of 12 sites. It misses those by nearly a fifth of their range, so the shift isn't given as a value."]}, "run_times": {"this_property": ["r²SCAN single point with electric field gradients (6 atoms, 16×16×16 k-mesh): 56 s on 16 vCPUs (Intel Xeon).", "r²SCAN single point with electric field gradients on a coarser k-mesh as a check (6 atoms, 2,028 k-points): 49 s on 4 vCPUs (Intel Xeon).", "r²SCAN single point (6 atoms, 864 k-points): 42 s on 4 vCPUs (AMD EPYC).", "Together these used 21 vCPU-minutes."]}}